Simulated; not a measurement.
{"formula": "La3TaO7", "space_group": "Cmmm", "property": "lattice thermal conductivity", "of": {"temperature_K": 300}, "method": {"name": "harmonic phonons by finite displacements in r²SCAN", "program": "Our DFT code for the forces and phonopy 4.13 for the interpolation, with our own scripts for the force constants and sums", "known_error": "In our tests of r²SCAN, 11 of 136 crystals with a measured structure had an imaginary mode, and in 7 crystals whose lowest mode was at 20i to 73i cm⁻¹, VASP's lay within 9 cm⁻¹ of it."}, "notes": ["Wavevectors q are in the reciprocal axes of the conventional cell.", "The values leave out spin–orbit coupling.", "The remaining notes are on the crystal's structure and ground state.", "In a wide-gap oxide of Ti, V, Nb, Ta, Mo or W, the gap in r²SCAN is typically 0 to 15% below the measured edge of absorption, by our tests.", "With spin–orbit coupling a gap in r²SCAN is usually too narrow, so it needn't be nearer the real one than the gap without."], "caution": "Some of these results are doubtful; see the notes after them.", "structure": {"cell": {"a": 7.689, "b": 11.12, "c": 3.957}, "sites": [["La", "2a", 0, 0, 0], ["La", "4f", 0.25, 0.25, 0.5], ["Ta", "2b", 0.5, 0, 0], ["O", "2c", 0.5, 0, 0.5], ["O", "4j", 0, 0.1301, 0.5], ["O", "8p", 0.1905, 0.377, 0]], "relaxed_in": "r²SCAN", "starting_structure": "a calculated one from the Alexandria database"}, "values": {"conductivity_W_per_m_K": null}, "ground_state": {"method": "r²SCAN", "program": "our DFT code", "energy_above_hull_meV_per_atom": 25, "magnetic_order": "none"}, "notes_on_the_results": {"notes": ["No conductivity was calculated, since the Boltzmann equation needs every phonon to be real.", "There are imaginary modes at 8 of the 9 wavevectors that were calculated. The lowest calculated mode is 114i cm⁻¹ at q = (0, 0, 1/2). It has 59% of its kinetic energy on O and 41% on La. O moves furthest. So the crystal would distort at 0 K, unless zero-point motion prevents it. Heat can make such a structure stable, which harmonic phonons can't show.", "The remaining notes are on the crystal's structure and ground state.", "The crystal lies 25 meV per atom above another structure of this formula, one from the Materials Project in space group Cmcm."]}, "run_times": {"this_property": ["Our DFT code, r²SCAN single point, 55 runs: from 12 s (11 atoms, 64 k-points) to 35 s (22 atoms, 32 k-points) on 4 vCPUs (AMD EPYC), summing to 26 min.", "Our DFT code, r²SCAN single point, 19 runs (44 atoms, 16 k-points): 11 to 22 s each on 16 vCPUs (AMD EPYC), summing to 5.7 min.", "Our DFT code, r²SCAN DFPT permittivity and Born charges with their ground state (11 atoms, 54 k-points, further k-points of its own for the field's response): 14 s on 16 vCPUs (AMD EPYC).", "phonopy, phonon spectrum and thermal properties from given force constants (11 atoms): 6 s on 4 vCPUs (Intel Xeon).", "phonopy, phonon density of states from given force constants (11 atoms): 4 s on 4 vCPUs (Intel Xeon).", "Together these used 3.3 vCPU-hours."]}}